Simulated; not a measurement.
{"formula": "Zr2Al", "space_group": "P6_3/mmc", "property": "Raman spectrum", "method": {"name": "harmonic modes at Γ, from force constants by perturbation theory in r²SCAN", "program": "The DFT code, with our own scripts for the modes and their symmetries", "known_error": "In our tests on 8 metals, half of 23 measured Raman lines were met within 2.1%, but three were 13 to 15% off."}, "notes": ["The lines' areas aren't calculated.", "The k-points can move a metal's low modes far: in our tests a denser mesh raised one by half in one metal, and made a large imaginary one real in another."], "caution": "Some of these results are doubtful; see the notes after them.", "structure": {"cell": {"a": 4.899, "c": 5.937}, "sites": [["Zr", "2a", 0, 0, 0], ["Zr", "2c", "1/3", "2/3", 0.25], ["Al", "2d", "1/3", "2/3", 0.75]], "relaxed_in": "r²SCAN", "starting_structure": "a calculated one from the Materials Project"}, "values": {"lines_allowed_by_symmetry": 2, "strongest_line_cm-1": null, "strongest_line_percent_of_area": null, "strongest_line_efficiency_1e-9_per_cm_per_sr": null, "total_efficiency_1e-9_per_cm_per_sr": null, "lines": [{"frequency_cm-1": 131, "symmetry": "E2g", "kinetic_energy_and_motion": "Zr 84%, Al 16%"}, {"frequency_cm-1": 302, "symmetry": "E2g", "kinetic_energy_and_motion": "Al 84%, Zr 16%"}], "optical_modes_by_where_symmetry_allows_them": {"Raman": "2E2g", "infrared": "2A2u + 2E1u", "neither Raman nor infrared": "2B1g + B2u + E2u"}}, "ground_state": {"method": "r²SCAN", "program": "dft", "energy_above_hull_meV_per_atom": 11, "magnetic_order": "none"}, "notes_on_the_results": {"notes": ["In r²SCAN the crystal has no gap, so any laser would be in resonance.", "A separate calculation of its harmonic spectrum, by frozen waves, found no imaginary mode at its own wavevectors.", "The remaining notes are on the crystal's structure and ground state.", "Learned potentials relaxed some other structures of this formula and put them higher, and DFT didn't calculate them, so one may still be lower."]}, "run_times": {"this_property": ["r²SCAN DFPT Γ-point phonons with their ground state (6 atoms, 900 k-points): 1.8 min on 16 vCPUs (AMD EPYC)."]}}